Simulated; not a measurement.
{"formula": "Ce2AuP3", "space_group": "Pnma", "property": "band gap", "method": {"name": "HSE06, without phonons or spin–orbit coupling", "program": "dft", "known_error": "In our tests HSE06 closed several narrow gaps, of up to 0.3 eV, and an optical one of 0.75 eV. A zero can also be false where the real crystal has a lower symmetry."}, "notes": ["The run keeps the crystal's symmetry, so it could miss a gap that needs orbitals or charges to order.", "The remaining notes are on the crystal's structure and ground state.", "r²SCAN leaves the 4f electron of trivalent Ce at the Fermi level, which can make an insulator a metal. A partly filled 4f shell has several states in r²SCAN, and a calculation can end in one that is up to 0.1 eV per atom above the lowest.", "r²SCAN can give a metal moments that are too large, or that the real one lacks, and can choose the wrong order."], "caution": "The crystal's structure or ground state is in some doubt; see the notes after the results.", "values": {"band_gap_eV": 0.0}, "structure": {"cell": {"a": 7.714, "b": 4.215, "c": 16.162}, "sites": [["Ce", "4c", 0.099, 0.25, 0.2048], ["Ce", "4c", 0.2381, 0.25, 0.4764], ["Au", "4c", 0.0078, 0.25, 0.6489], ["P", "4c", 0.0307, 0.25, 0.9063], ["P", "4c", 0.201, 0.25, 0.7984], ["P", "4c", 0.3853, 0.25, 0.0885]], "relaxed_in": "r²SCAN", "starting_structure": "a measured one from the Crystallography Open Database"}, "ground_state": {"method": "r²SCAN", "program": "dft", "energy_above_hull_meV_per_atom": 0, "band_gap_eV": 0.0, "band_gap_with_spin_orbit_eV": 0.0, "magnetic_order": "ferromagnetic", "kind_of_order_is_decided_in_this_method": false}, "notes_on_the_results": {"notes": ["Neither spin has a gap at the Fermi level in HSE06.", "The remaining notes are on the crystal's structure and ground state.", "The magnetic order is undecided, since the lowest states are too close to rank with confidence."]}, "run_times": {"this_property": ["HSE06 single point with band energies, 2 runs (24 atoms, 30 k-points, bands at 14 k-points, spin-polarised): 97 min to 2.9 h each on 32 vCPUs (AMD EPYC).", "PBEsol+U single point, with its SCF unconverged (24 atoms, 6 k-points, spin-polarised): 11 min on 4 vCPUs (AMD EPYC).", "PBEsol+U single point, 2 runs (24 atoms, 6 k-points, spin-polarised): 60 s to 14 min each on 4 vCPUs (AMD EPYC).", "PBEsol+U search for the lowest filling of the orbitals (24 atoms, 6 k-points, spin-polarised, light settings): 2.8 min on 4 vCPUs (AMD EPYC).", "Together these used 147 vCPU-hours."]}}